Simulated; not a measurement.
{"formula": "Y2TiO5", "space_group": "Pnma", "property": "surface energy and band edges", "of": {"face": "(1 0 1)", "termination": "O, with O at 1.02 Å, Ti at 1.54 Å, Y at 1.94 Å, O at 2.03 Å and O at 2.35 Å beneath it as cut"}, "method": {"name": "r²SCAN on a slab", "program": "dft"}, "notes": ["The cut isn't flat, but goes round some atoms.", "The cut breaks 14.2 Y–O (2.31 to 2.37 Å) bonds per nm², for the two new faces together.", "The slab is bare and stoichiometric. A learned potential (PET-OMat) chose its cut and starting positions, from which r²SCAN relaxed it, with its middle held.", "The remaining notes are on the crystal's structure and ground state.", "In a wide-gap oxide of Ti, V, Nb, Ta, Mo or W, the gap in r²SCAN is typically 0 to 15% below the measured edge of absorption, by our tests."], "caution": "Some of these results are doubtful; see the notes after them.", "structure": {"cell": {"a": 10.342, "b": 3.687, "c": 11.242}, "sites": [["Y", "4c", 0.1157, 0.25, 0.2231], ["Y", "4c", 0.1362, 0.25, 0.5564], ["Ti", "4c", 0.1737, 0.25, 0.8809], ["O", "4c", 0.0065, 0.25, 0.8459], ["O", "4c", 0.2249, 0.25, 0.043], ["O", "4c", 0.2561, 0.25, 0.7299], ["O", "4c", 0.2652, 0.25, 0.3837], ["O", "4c", 0.4944, 0.25, 0.1052]], "relaxed_in": "r²SCAN", "starting_structure": "a calculated one from the Materials Project", "slab": {"atoms": 96, "thickness_A": 22.8, "surface_cell": {"a": 3.69, "b": 15.28, "gamma": 90.0}}}, "values": {"surface_energy_J_per_m2": null, "ionisation_energy_eV": null, "electron_affinity_eV": null}, "ground_state": {"method": "r²SCAN", "program": "dft", "energy_above_hull_meV_per_atom": 0, "magnetic_order": "none"}, "notes_on_the_results": {"notes": ["More than 3.5 Å below the face, neighbouring atoms move 0.7 Å against each other as the slab relaxes, so it may no longer be a piece of this crystal. So its figures are unreliable, and none is given as a value."], "on_the_method": {"known_error": "None applies, since it gives no value."}}, "run_times": {"this_property": ["The learned potential PET-OMat, first guess at the structure, which DFT may not use (32 atoms): 10 s on 4 vCPUs (Intel Xeon).", "The learned potential PET-OMat, screening and relaxations of candidate slabs, 4 runs: from 2.5 min (at most 128 atoms, 1 face) to 11 min (at most 128 atoms, 14 faces) on 16 vCPUs (Intel Xeon), summing to 23 min.", "r²SCAN relaxation in a fixed cell, 8 runs (cell with vacuum): from 99 s (32 atoms, 10 k-points, 12 steps) to 58 min (192 atoms, 4 k-points, 7 steps) on 16 vCPUs, summing to 1.7 h.", "r²SCAN single point, 7 runs (cell with vacuum): from 38 s (64 atoms, 12 k-points) to 8.2 min (192 atoms, 4 k-points) on 16 vCPUs (AMD EPYC), summing to 16 min.", "r²SCAN single point, 7 runs (32 atoms): from 20 s (8 k-points, cell with vacuum) to 56 s (12 k-points, cell with vacuum) on 4 vCPUs (AMD EPYC), summing to 3.7 min.", "r²SCAN single point with band energies, 4 runs (cell with vacuum): from 93 s (64 atoms, 12 k-points, bands at 21 k-points) to 18 min (192 atoms, 4 k-points, bands at 12 k-points) on 16 vCPUs (AMD EPYC), summing to 27 min.", "r²SCAN single point with band energies, 2 runs (32 atoms, bands at 1 k-point): 13 s (12 k-points) and 15 s (24 k-points) on 4 vCPUs (AMD EPYC).", "HSE06 single point with band energies (32 atoms, 12 k-points, bands at 2 k-points): 82 s on 16 vCPUs (AMD EPYC).", "HSE06 single point (128 atoms, 2 k-points, cell with vacuum): 47 min on 32 vCPUs (Intel Xeon).", "HSE06 single point, 2 runs (32 atoms, 8 k-points, cell with vacuum): 5.3 to 5.5 min each on 16 vCPUs (AMD EPYC).", "Together these used 74 vCPU-hours.", "These runs were for 4 cuts of its faces together."]}}